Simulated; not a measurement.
{"material": "amorphous SiO₂/largely crystalline HfO₂ with an oxide layer of 75% Sc and 25% Ag", "family": "dipole layers between amorphous silica and largely crystalline hafnia", "design": {"dopant": "Sc", "codopant": "Ag", "share": 25}, "added_cations_1e14_per_cm2": {"Ag": 1.81, "Sc": 5.44}, "method": "Learned potentials made this structure. NEP89 quenched the two films, and PET-MAD relaxed them, and then, with every mass set to 25 u, melted the middle of the stack at 5000 K, held it at 3200 K for 4.5 ps, cooled it to 1400 K in 9 ps and then to 100 K, and relaxed it. r²SCAN at 500 eV (PAW, Γ point, dipole correction) then relaxed it for up to 12 steps, towards 0.12 eV/Å. Atoms tagged 0 stayed where the potentials put them, and those tagged 2 moved as one body. The undoped stacks' and crystalline oxides' values were calculated beforehand in the DFT code, with the same PAW files. A threshold shift is the vacuum step of a blank, which is the same stack with a layer of HfO₂, less this stack's.", "check_against_measurements": "This method missed its check: for six elements, differences between mean shifts were 0.32 V off, where 0.25 was allowed and predicting no change gives 0.44. That supports a large change's direction, and not its size. The other quantities are unchecked. No measured shift was compared for Ag. Measured with Sc alone, in other stacks: −0.05 V for a whole film of its oxide, with fixed charge taken out (Adachi et al., ECS Transactions 11(4), 157, 2007).", "limits": "There is no silicon channel, gate metal or fixed charge, and the layer was put at the interface by hand. The potentials have no explicit long-range electrostatics. PET-MAD's energies favour large dipoles more than r²SCAN's do, so it probably exaggerates differences between layers. The slab's free faces can set its gap. The melt's height is fixed by an assumed volume for each oxide, which the added thickness mostly repeats.", "note": "This is one small glass. Its step scatters from glass to glass by 0.6 to 1.2 V, depending on the layer, so only the mean of many is a prediction. A state's shares are as the DFT code divides it among the atoms, and another division would give other shares.", "zero_of_the_shifts": "The blank only adds HfO₂ to HfO₂, which should shift nothing, yet its vacuum step lies 0.26 ± 0.05 V from that of the stack with no layer, for an unknown cause. So the zero of these shifts is unsure by about that much, and those from the blank were mostly more negative than the measured ones.", "threshold_shift_of_all_cells_V": {"mean": -0.388, "standard_error": 0.074, "cells": 125, "mean_from_the_stack_with_no_layer": -0.122}, "r2SCAN": {"vacuum_step_hafnia_less_silica_eV": -0.924, "slab_gap_eV": 3.129, "highest_filled_state_shares": {"O": 0.87, "Si": 0.01, "Hf": 0.05, "Ag": 0.07, "Sc": 0.0}, "lowest_empty_state_shares": {"O": 0.42, "Si": 0.04, "Hf": 0.02, "Ag": 0.36, "Sc": 0.16}, "threshold_shift_V": -1.462, "largest_force_left_eV_per_angstrom": 0.102, "dopants": {"Ag": {"effective_coordination_number": 4.15, "oxygen_bond_angstrom": 2.448, "share_of_its_oxygens_on_Si": 0.89, "share_of_its_oxygens_on_Hf": 0.11}, "Sc": {"effective_coordination_number": 4.67, "oxygen_bond_angstrom": 2.066, "share_of_its_oxygens_on_Si": 0.43, "share_of_its_oxygens_on_Hf": 0.57}}, "Si_O_Si_bridges": 42, "oxygens_on_one_Si": 12, "O_O_bonds": 0}, "structure_from_the_learned_potentials": {"cell_angstrom": [10.5, 10.5, 29.0], "elements": "O Si Si Si O O O Si O O O Si Si O Si O Si Si Si O Si O O Si O O O Si Si O O O O O Si O O Si O O Si O O O O Si O O Si O O O O Si O Si O O O Si Si O O Si O O O O O O O O Hf O O Hf O O O O Hf O O Hf Hf O Hf O O O Hf O Hf O O O O O Hf O Hf O O O Hf O O Hf O O Hf Hf O O Hf O O O O Hf Hf O O O O Hf O Hf O O Hf O O O Hf O O O Hf O Hf O O Hf O O Ag Sc Sc Sc O Ag Sc O O Sc Sc O O O O O", "tags": "111000111110010001101110010110011100010110000011001010110000011100100001212122111212211222111112212121112212111121222211221111222212112222221121111111111111111111", "positions_angstrom": [[1.754, 8.81, 19.932], [5.407, 3.105, 11.067], [6.264, 7.488, 9.336], [1.159, 3.825, 6.117], [6.919, 7.622, 6.132], [6.469, 1.469, 6.354], [10.293, 4.356, 10.158], [10.234, 3.033, 11.137], [2.185, 9.347, 10.435], [8.0, 0.047, 11.233], [4.44, 10.294, 11.395], [8.874, 3.632, 6.442], [10.361, 4.846, 8.617], [1.623, 6.988, 17.946], [3.841, 4.795, 5.92], [1.033, 4.197, 7.703], [7.846, 0.888, 7.031], [7.852, 1.269, 10.128], [3.84, 9.385, 10.23], [4.77, 3.497, 5.522], [9.753, 2.511, 14.14], [0.078, 10.495, 10.952], [5.726, 0.314, 13.637], [8.081, 8.376, 7.016], [1.217, 0.791, 8.353], [9.486, 3.067, 12.608], [1.856, 8.238, 7.534], [3.907, 5.505, 14.576], [0.942, 10.155, 9.602], [8.982, 2.022, 6.736], [10.392, 9.069, 8.986], [6.952, 6.829, 10.63], [4.93, 8.185, 10.058], [9.479, 3.695, 15.196], [2.26, 1.358, 7.251], [3.602, 4.779, 7.52], [3.718, 9.927, 8.744], [9.343, 9.701, 11.684], [2.317, 4.683, 5.328], [9.193, 2.15, 10.216], [6.592, 4.903, 13.13], [7.567, 8.204, 8.576], [1.594, 2.268, 6.102], [10.159, 4.002, 5.49], [4.715, 6.122, 5.599], [6.066, 3.047, 6.405], [6.202, 4.35, 11.658], [6.463, 2.038, 10.458], [0.318, 7.854, 8.01], [0.245, 6.421, 8.783], [3.099, 0.745, 13.5], [8.157, 9.908, 6.475], [4.52, 2.313, 12.198], [4.162, 3.597, 8.462], [1.256, 2.638, 11.488], [7.714, 7.348, 11.978], [7.372, 3.883, 5.88], [3.384, 2.216, 8.063], [7.768, 0.681, 8.617], [3.17, 9.232, 7.368], [5.41, 7.195, 6.609], [4.283, 3.725, 10.053], [9.831, 0.11, 17.549], [4.509, 0.744, 12.728], [5.585, 6.609, 8.124], [2.811, 0.039, 6.474], [6.88, 3.646, 14.052], [9.612, 7.793, 6.889], [8.996, 4.578, 7.765], [4.389, 8.449, 6.677], [5.712, 3.369, 7.976], [7.808, 5.999, 12.912], [4.209, 0.079, 23.243], [5.296, 5.722, 13.715], [5.682, 0.08, 21.858], [3.189, 0.208, 19.577], [2.917, 8.836, 23.615], [8.202, 7.078, 21.664], [1.771, 0.18, 18.144], [7.05, 1.852, 19.946], [7.605, 3.338, 15.865], [8.205, 3.579, 21.665], [9.528, 8.778, 19.446], [4.209, 3.58, 23.246], [6.794, 5.332, 22.15], [9.448, 6.697, 17.692], [0.616, 9.023, 18.181], [5.677, 7.08, 21.856], [0.11, 1.829, 23.666], [0.11, 8.831, 23.669], [5.804, 1.769, 18.193], [1.816, 5.396, 20.014], [8.388, 3.566, 19.554], [9.554, 1.746, 19.712], [7.075, 3.624, 17.982], [2.956, 0.08, 21.658], [5.357, 8.828, 23.671], [9.585, 5.36, 19.911], [9.461, 3.579, 23.246], [7.052, 8.744, 20.053], [1.543, 5.334, 22.144], [1.812, 1.902, 20.024], [7.039, 5.351, 19.916], [0.727, 1.857, 14.308], [1.547, 1.831, 22.143], [0.425, 7.083, 21.853], [4.051, 7.884, 17.662], [6.797, 1.83, 22.151], [1.759, 3.666, 18.09], [4.324, 8.863, 19.976], [5.659, 8.964, 18.492], [8.275, 6.991, 19.534], [5.681, 3.58, 21.859], [4.293, 5.554, 19.298], [1.546, 8.832, 22.142], [0.43, 0.081, 21.852], [0.108, 5.331, 23.669], [5.355, 5.331, 23.672], [4.571, 3.464, 17.894], [3.216, 3.62, 19.48], [9.459, 7.08, 23.246], [8.207, 0.074, 21.666], [4.545, 0.109, 18.007], [9.745, 3.618, 18.012], [7.055, 5.346, 16.148], [8.457, 0.056, 19.514], [2.954, 3.582, 21.662], [9.464, 0.077, 23.245], [8.168, 5.332, 23.62], [8.17, 1.832, 23.621], [0.429, 5.238, 18.447], [2.914, 5.336, 23.615], [6.392, 1.851, 16.296], [7.045, 10.46, 18.144], [6.795, 8.83, 22.149], [2.95, 7.089, 21.66], [0.429, 3.582, 21.854], [2.918, 1.833, 23.614], [4.206, 7.082, 23.244], [5.358, 1.83, 23.672], [3.1, 7.183, 19.521], [4.31, 1.888, 19.788], [8.168, 8.829, 23.622], [5.598, 5.184, 17.728], [6.804, 7.26, 17.915], [9.092, 8.098, 11.458], [4.772, 8.186, 13.385], [0.554, 1.927, 18.394], [9.936, 10.167, 15.551], [8.068, 7.052, 16.322], [9.58, 9.864, 13.284], [1.444, 9.883, 13.141], [7.498, 10.116, 13.986], [8.691, 1.336, 14.712], [3.131, 6.982, 14.384], [2.274, 2.616, 13.208], [2.709, 7.549, 16.261], [0.981, 8.854, 16.112], [8.291, 8.968, 15.536], [6.951, 8.46, 12.88], [4.205, 5.61, 16.198], [3.059, 4.246, 14.069]]}, "structure_after_r2SCAN": {"cell_angstrom": [10.5, 10.5, 29.0], "elements": "O Si Si Si O O O Si O O O Si Si O Si O Si Si Si O Si O O Si O O O Si Si O O O O O Si O O Si O O Si O O O O Si O O Si O O O O Si O Si O O O Si Si O O Si O O O O O O O O Hf O O Hf O O O O Hf O O Hf Hf O Hf O O O Hf O Hf O O O O O Hf O Hf O O O Hf O O Hf O O Hf Hf O O Hf O O O O Hf Hf O O O O Hf O Hf O O Hf O O O Hf O O O Hf O Hf O O Hf O O Ag Sc Sc Sc O Ag Sc O O Sc Sc O O O O O", "tags": "111000111110010001101110010110011100010110000011001010110000011100100001212122111212211222111112212121112212111121222211221111222212112222221121111111111111111111", "positions_angstrom": [[1.321, 9.411, 19.7], [5.37, 3.168, 11.101], [6.251, 7.508, 9.321], [1.159, 3.825, 6.117], [6.919, 7.622, 6.132], [6.469, 1.469, 6.354], [10.296, 4.424, 10.153], [10.147, 3.125, 11.106], [2.166, 9.305, 10.415], [8.011, 0.171, 11.287], [4.34, 10.416, 11.351], [8.874, 3.632, 6.442], [10.361, 4.846, 8.617], [1.244, 7.522, 17.744], [3.841, 4.795, 5.92], [1.033, 4.197, 7.703], [7.846, 0.888, 7.031], [7.822, 1.332, 10.114], [3.818, 9.405, 10.232], [4.77, 3.497, 5.522], [9.412, 2.747, 14.0], [0.071, 10.557, 10.899], [5.341, 0.271, 13.74], [8.081, 8.376, 7.016], [1.217, 0.791, 8.353], [9.341, 3.374, 12.5], [1.856, 8.238, 7.534], [3.492, 5.836, 14.343], [0.94, 10.155, 9.592], [8.982, 2.022, 6.736], [10.392, 9.069, 8.986], [6.945, 6.828, 10.59], [4.948, 8.24, 10.066], [9.219, 3.882, 15.104], [2.26, 1.358, 7.251], [3.602, 4.779, 7.52], [3.718, 9.927, 8.744], [9.371, 9.778, 11.678], [2.317, 4.683, 5.328], [9.15, 2.228, 10.167], [6.313, 5.173, 13.112], [7.567, 8.204, 8.576], [1.594, 2.268, 6.102], [10.159, 4.002, 5.49], [4.715, 6.122, 5.599], [6.066, 3.047, 6.405], [6.096, 4.466, 11.665], [6.447, 2.113, 10.482], [0.318, 7.854, 8.01], [0.245, 6.421, 8.783], [2.778, 0.864, 13.327], [8.157, 9.908, 6.475], [4.507, 2.389, 12.247], [4.162, 3.597, 8.462], [1.122, 2.663, 11.528], [7.596, 7.499, 11.925], [7.372, 3.883, 5.88], [3.384, 2.216, 8.063], [7.768, 0.681, 8.617], [3.17, 9.232, 7.368], [5.41, 7.195, 6.609], [4.252, 3.73, 10.048], [9.474, 0.66, 17.261], [4.263, 0.838, 12.71], [5.585, 6.609, 8.124], [2.811, 0.039, 6.474], [6.63, 4.029, 14.142], [9.612, 7.793, 6.889], [8.996, 4.578, 7.765], [4.389, 8.449, 6.677], [5.712, 3.369, 7.976], [7.561, 6.244, 12.974], [3.761, 0.716, 23.038], [4.915, 5.978, 13.504], [5.233, 0.717, 21.653], [2.755, 0.824, 19.373], [2.468, 9.473, 23.41], [7.753, 7.715, 21.459], [1.362, 0.79, 17.926], [6.617, 2.465, 19.763], [7.409, 4.013, 15.967], [7.757, 4.216, 21.46], [9.115, 9.401, 19.23], [3.761, 4.216, 23.041], [6.345, 5.969, 21.945], [9.072, 7.333, 17.505], [0.215, 9.618, 17.94], [5.228, 7.717, 21.651], [-0.338, 2.466, 23.461], [-0.338, 9.468, 23.464], [5.386, 2.378, 18.038], [1.365, 6.003, 19.811], [7.932, 4.206, 19.386], [9.11, 2.381, 19.417], [6.53, 4.314, 17.944], [2.508, 0.717, 21.453], [4.909, 9.465, 23.466], [9.152, 5.962, 19.719], [9.013, 4.216, 23.042], [6.622, 9.368, 19.861], [1.095, 5.971, 21.939], [1.353, 2.523, 19.79], [6.608, 6.03, 19.768], [0.35, 1.999, 14.328], [1.098, 2.468, 21.938], [-0.023, 7.72, 21.648], [3.693, 8.39, 17.45], [6.348, 2.466, 21.946], [1.242, 4.265, 17.867], [3.882, 9.467, 19.762], [5.237, 9.57, 18.301], [7.848, 7.63, 19.35], [5.233, 4.217, 21.654], [3.84, 6.126, 19.118], [1.097, 9.469, 21.937], [-0.018, 0.718, 21.648], [-0.34, 5.968, 23.464], [4.906, 5.968, 23.467], [4.078, 4.041, 17.666], [2.728, 4.204, 19.267], [9.011, 7.717, 23.041], [7.759, 0.71, 21.461], [4.126, 0.726, 17.82], [9.145, 4.301, 17.7], [6.656, 5.948, 16.025], [8.039, 0.658, 19.317], [2.506, 4.219, 21.457], [9.016, 0.714, 23.04], [7.719, 5.969, 23.415], [7.722, 2.469, 23.416], [-0.03, 5.856, 18.246], [2.466, 5.973, 23.41], [6.274, 2.476, 16.271], [6.624, 11.05, 17.975], [6.346, 9.467, 21.944], [2.501, 7.726, 21.455], [-0.02, 4.219, 21.649], [2.469, 2.47, 23.41], [3.758, 7.719, 23.039], [4.91, 2.466, 23.467], [2.67, 7.778, 19.337], [3.86, 2.51, 19.616], [7.719, 9.466, 23.417], [5.104, 5.778, 17.542], [6.416, 7.903, 17.732], [9.019, 8.192, 11.45], [4.566, 8.463, 13.396], [0.102, 2.498, 18.1], [9.767, 10.658, 15.21], [7.664, 7.662, 16.157], [9.661, 9.917, 13.244], [1.634, 9.379, 13.249], [7.272, 10.358, 13.688], [8.367, 1.513, 14.239], [2.681, 7.296, 14.099], [1.974, 2.723, 13.288], [2.366, 7.94, 16.073], [0.741, 9.335, 15.906], [8.011, 9.43, 15.292], [6.758, 8.662, 12.654], [3.76, 6.116, 15.957], [2.696, 4.507, 13.952]]}, "run_times": ["melt and quench of 2 cells with the learned potential PET-MAD, 64 runs (162 atoms): 1,986 to 4,595 s each on 4 vCPUs (AMD EPYC, Intel Xeon).", "r²SCAN relaxation, 125 runs (162 atoms): 136 to 668 s each on 16 vCPUs (AMD EPYC, Intel Xeon).", "HSE06 single point, 4 runs (162 atoms): 524 to 683 s each on 16 vCPUs (AMD EPYC)."]}